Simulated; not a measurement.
{"reaction": "Si(SiMe3)(NMe2)3 → Si(NMe2)3 + SiMe3", "what": "Loss of SiMe3 from tris(dimethylamino)(trimethylsilyl)silane as a radical, in the gas", "ligands": {"SiMe3": "trimethylsilyl", "NMe2": "dimethylamido"}, "about": "Each species is calculated as one uncharged molecule in vacuum, in its lowest form found, whatever its form in a real solid, liquid or vapour. Molecules are chosen to fill series, and some have never been made.", "series": ["Loss of SiMe3 from M(SiMe3)(NMe2)3 as a radical, in the gas", "Loss of X from Si(NMe2)3X as a radical, in the gas", "Loss of SiMe3 from Si(SiMe3)Z3 as a radical, in the gas"], "method": {"program": "The DFT code, in Gaussian basis sets, with all electrons and scalar relativity (X2C).", "structures": "Shapes, conformers and spins were searched with the learned potential OrbMol-v2. The lowest few of each spin were then relaxed in PBE0-D3(BJ), which also gave the harmonic vibrations. That used x2c-TZVPPall on C and H, and the energies' basis on other atoms.", "energies": "Single points on those structures, each with a search for lower electronic states, in x2c-TZVPPall (quadruple zeta from K on) with added diffuse functions, and with no counterpoise correction. Open shells are unrestricted, and so is a singlet where that lowers it. Each species has the spin that is lowest in ωB97M-V, which is the main method. ωB97M(2) is a double hybrid.", "CCSD(T)": "On restricted Hartree–Fock orbitals, in x2c-TZVPPall, plus MP2's change on going to x2c-QZVPPall with added diffuse functions. Hf to Hg instead have cc-pwCVTZ-PP and cc-pwCVQZ-PP, with core potentials. The valence is correlated, with any shells just under it, and the rest is frozen. It isn't extrapolated to a complete basis.", "thermal_terms": "An ideal gas at 1 bar, of rigid rotors with PBE0-D3(BJ)'s unscaled harmonic vibrations. The entropy of modes under about 100 cm⁻¹ is damped by Grimme's formula. Only one conformer counts, so entropies and free energies of floppy molecules are rough. All the methods share these terms, and the spin–orbit shift.", "charges_and_bond_orders": "Intrinsic charges and spin populations come from the DFT code's own form of intrinsic atomic orbitals, and bond orders are Wiberg–Mayer indices in similar orbitals.", "spin_orbit_coupling": "Only degenerate radicals' first-order lowering is counted, from their PBE0 orbitals, or for a free atom from the DFT code's built-in PBE atom."}, "check_against_measurements": "On 36 measured main-group bond enthalpies (nearly all to H, halogens or alkyls, and none of them to Ga or In), ωB97M-V is off by a mean of 10 kJ/mol (3.1%), and passes the marks that were set beforehand. Its changes between like molecules are 18% off, and 40 of the 40 clear ones have the right sign. The other methods' mean errors are PBE0-D3(BJ) 4.7% on 39, r²SCAN-D4 5.4% on 39, ωB97M(2) 3.3%, CCSD(T) 3.3% on 38. Cases that the two ωB97M functionals were probably fitted to don't count for those.", "check_of_the_search": "Of 139 random reactions that were searched again, with 2.5 times the effort and other random starts, 0 of 263 species and 2 of 32 saddles came out over 4 kJ/mol lower. The largest fall in a barrier was 41 kJ/mol (13%). The reaction enthalpies moved by a mean of 0.1 kJ/mol (0.04%). That leaves out 1 whose repeat hadn't ended.", "products_less_reactants": {"enthalpy_at_298_K_kJ_per_mol": {"ωB97M-V": 338.8, "PBE0-D3(BJ)": 315.5, "r²SCAN-D4": 296.8, "ωB97M(2)": 331.1, "CCSD(T)": 329.7}, "agreement": "The 5 values agree on its sign. They span 42 kJ/mol, or 12% of ωB97M-V's.", "its_parts_kJ_per_mol": {"ωB97M-V electronic energy": 346.2, "spin–orbit shift": 0.0, "PBE0-D3(BJ) zero-point energy": -8.6, "heating to 298 K": 1.1}, "PBE0-D3(BJ)_entropy_at_298_K_J_per_mol_K": 200, "ωB97M-V_Gibbs_energy_at_1_bar_kJ_per_mol": {"298 K": 279, "500 K": 238, "700 K": 197}, "D3(BJ)_dispersion's_part_of_PBE0's_value_kJ_per_mol": 31.8}, "the_broken_bond_in_PBE0-D3(BJ)": {"ligand": "SiMe3", "distances_Å": {"Si–Si": 2.36}, "bond_order": 0.85, "relaxed_force_constant_N_per_m": 162, "ligand's_intrinsic_charge_e": -0.04, "electronic_energy_to_part_the_unrelaxed_fragments_kJ_per_mol": 327, "their_relaxation_afterwards_kJ_per_mol": {"the rest": -3, "the ligand": -2}}, "ceilings_on_the_rate": {"method": "A rough ceiling, as no path was searched: the equilibrium constant, times the rate at which the two products would rejoin if every collision of hard spheres 5 Å across did so, and at most kT/h. A barrier to rejoining, a change of spin or the need to line up makes the real rate lower, perhaps by powers of ten. It's the forward rate alone, in the high-pressure limit, so a small molecule at a reactor's pressure can be far slower, and a surface far faster. The rates aren't checked against measurements, and an error of 10 kJ/mol changes one 8-fold at 300 °C. The methods share their entropies, whose error can be tenfold too, and isn't in the spread.", "200 °C": {"log10_of_the_rate_per_s": {"ωB97M-V": -17.1, "PBE0-D3(BJ)": -14.6, "r²SCAN-D4": -12.5, "ωB97M(2)": -16.3, "CCSD(T)": -16.1}, "spread_across_methods_in_powers_of_ten": 4.6, "in_ωB97M-V": {"set_by": "the products' parting", "ΔH_kJ_per_mol": 337, "log10_of_the_prefactor_of_exp(−ΔH/RT)_per_s": 20.0}}, "300 °C": {"log10_of_the_rate_per_s": {"ωB97M-V": -10.6, "PBE0-D3(BJ)": -8.5, "r²SCAN-D4": -6.8, "ωB97M(2)": -9.9, "CCSD(T)": -9.8}, "spread_across_methods_in_powers_of_ten": 3.8, "in_ωB97M-V": {"set_by": "the products' parting", "ΔH_kJ_per_mol": 335, "log10_of_the_prefactor_of_exp(−ΔH/RT)_per_s": 19.9}}, "400 °C": {"log10_of_the_rate_per_s": {"ωB97M-V": -6.1, "PBE0-D3(BJ)": -4.3, "r²SCAN-D4": -2.8, "ωB97M(2)": -5.5, "CCSD(T)": -5.4}, "spread_across_methods_in_powers_of_ten": 3.3, "in_ωB97M-V": {"set_by": "the products' parting", "ΔH_kJ_per_mol": 334, "log10_of_the_prefactor_of_exp(−ΔH/RT)_per_s": 19.8}}}, "species": [{"species": "Si(SiMe3)(NMe2)3", "name": "tris(dimethylamino)(trimethylsilyl)silane", "formula": "C9H27N3Si2", "spin": "singlet", "starts_relaxed": {"by the learned potential": 36, "by DFT, until clearly higher": 2}, "in_PBE0-D3(BJ)": {"bonds_to_the_centre": [{"ligand": "SiMe3", "count": 1, "distances_Å": {"Si–Si": 2.36}, "bond_order": 0.85, "relaxed_force_constant_N_per_m": 162, "ligand's_intrinsic_charge_e": -0.04}, {"ligand": "NMe2", "count": 3, "distances_Å": {"Si–N": 1.726}, "bond_order": 0.83, "relaxed_force_constant_N_per_m": 396, "ligand's_intrinsic_charge_e": -0.36}], "angles_degrees": {"N–Si–N": [105, 110, 112], "N–Si–Si": [110, 111]}, "centre's_charge_e": {"intrinsic": 1.14}, "dipole_moment_D": 0.33, "highest_filled_level_eV": -5.71, "orbital_gap_eV": 5.42, "zero_point_energy_kJ_per_mol": 946.1, "entropy_at_298_K_J_per_mol_K": 647, "strongest_harmonic_infrared_bands_[cm⁻¹,km/mol]": [[870, 130], [1014, 365], [1242, 142], [2968, 520], [3012, 308]], "atoms_Å": "Si 0.000 0.000 0.000; C 0.084 -3.546 -0.612; Si -0.982 -2.146 0.060; C -1.408 -2.528 1.854; C -2.596 -2.091 -0.913; H 0.994 -3.677 -0.022; H -0.469 -4.489 -0.582; H 0.385 -3.367 -1.646; H -2.094 -1.781 2.261; H -1.889 -3.506 1.935; H -0.515 -2.536 2.482; H -3.138 -3.035 -0.813; H -2.431 -1.912 -1.978; H -3.241 -1.292 -0.540; C 0.443 -0.380 -2.733; N 0.829 0.238 -1.495; C 1.753 1.330 -1.662; H -0.066 0.319 -3.414; H -0.239 -1.212 -2.552; H 1.317 -0.776 -3.268; H 2.058 1.721 -0.690; H 1.323 2.162 -2.239; H 2.657 0.999 -2.189; C 1.963 -0.847 1.724; N 1.043 0.196 1.359; C 1.308 1.446 2.022; H 1.722 -1.774 1.198; H 1.927 -1.055 2.802; H 3.002 -0.591 1.472; H 1.203 1.347 3.111; H 0.611 2.209 1.679; H 2.329 1.805 1.827; C -2.000 1.305 1.396; N -1.207 1.231 0.196; C -1.823 1.885 -0.928; H -1.496 0.792 2.217; H -2.994 0.848 1.271; H -2.160 2.347 1.700; H -1.978 2.952 -0.723; H -1.186 1.805 -1.809; H -2.805 1.457 -1.180"}}, {"species": "Si(NMe2)3", "name": "tris(dimethylamido)silicon", "formula": "C6H18N3Si", "spin": "doublet", "⟨S²⟩_in_ωB97M-V": 0.752, "starts_relaxed": {"by the learned potential": 32, "by DFT, until clearly higher": 1}, "in_PBE0-D3(BJ)": {"bonds_to_the_centre": [{"ligand": "NMe2", "count": 3, "distances_Å": {"Si–N": 1.728}, "bond_order": 0.89, "relaxed_force_constant_N_per_m": 370, "ligand's_intrinsic_charge_e": -0.33}], "angles_degrees": {"N–Si–N": [108, 110]}, "centre's_charge_e": {"intrinsic": 1.02, "Bader": 2.32}, "centre's_intrinsic_spin_population": 0.68, "dipole_moment_D": 0.96, "highest_filled_level_eV": -4.45, "orbital_gap_eV": 3.3, "zero_point_energy_kJ_per_mol": 650.1, "entropy_at_298_K_J_per_mol_K": 510, "strongest_harmonic_infrared_bands_[cm⁻¹,km/mol]": [[1016, 439], [1243, 182], [1325, 171], [2982, 630], [3016, 274]], "atoms_Å": "Si 0.000 0.000 0.000; C -2.294 -1.256 -1.024; N -1.234 -1.208 -0.052; C -1.082 -2.426 0.703; H -3.261 -1.434 -0.537; H -2.355 -0.309 -1.560; H -2.146 -2.060 -1.758; H -0.238 -2.343 1.391; H -0.901 -3.293 0.054; H -1.980 -2.638 1.297; C 0.064 0.941 -2.590; N -0.280 1.191 -1.214; C -0.769 2.521 -0.964; H -0.813 1.019 -3.247; H 0.477 -0.064 -2.700; H 0.816 1.653 -2.955; H -0.973 2.652 0.098; H -1.700 2.715 -1.516; H -0.042 3.284 -1.272; C 1.098 1.516 2.009; N -0.021 0.727 1.562; C -1.047 0.552 2.556; H 1.855 1.578 1.225; H 1.572 1.080 2.899; H 0.791 2.539 2.265; H -0.662 0.051 3.454; H -1.862 -0.047 2.151; H -1.459 1.520 2.874"}}, {"species": "SiMe3", "name": "trimethylsilyl radical", "formula": "C3H9Si", "smiles": "C[Si](C)C", "spin": "doublet", "⟨S²⟩_in_ωB97M-V": 0.751}], "run_times": ["search over shapes, conformers and spins, with the learned potential OrbMol-v2, 3 runs (13 to 41 atoms): 19 to 322 s each on 4 vCPUs (AMD EPYC).", "PBE0-D3(BJ) relaxations and vibrations, in the DFT code, 2 runs (28 to 41 atoms): 95 to 393 s each on 16 vCPUs (AMD EPYC).", "single points in four functionals, with PBE0's charges and bond orders, in the DFT code, 2 runs (28 to 41 atoms): 55 to 240 s each on 16 vCPUs (AMD EPYC).", "PBE0-D3(BJ) relaxations and vibrations, in the DFT code (13 atoms): 36 s on 4 vCPUs (AMD EPYC).", "single points in four functionals, with PBE0's charges and bond orders, in the DFT code (13 atoms): 38 s on 4 vCPUs (AMD EPYC).", "CCSD(T) in a triple-zeta basis, and MP2 in a quadruple-zeta one, in the DFT code, 2 runs (28 to 41 atoms): 60 to 107 s each on one H200.", "CCSD(T) in a triple-zeta basis, and MP2 in a quadruple-zeta one, in the DFT code (13 atoms): 49 s on 16 vCPUs (AMD EPYC).", "PBE0-D3(BJ) single points of the two unrelaxed fragments, in the DFT code (28 atoms): 8 s on 16 vCPUs (AMD EPYC)."]}